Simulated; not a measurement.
{"formula": "V2O5", "space_group": "C2/m", "property": "Seebeck coefficient against doping and temperature", "of": {"carriers": "electrons"}, "method": {"name": "Boltzmann equation at a constant relaxation time, on r²SCAN's bands with spin–orbit coupling", "program": "The DFT code and BoltzTraP2 26.3.1", "known_error": "In our only tests with gaps over 1 eV in r²SCAN, on three oxides and TiCoSb, whose gaps reach 2.2 eV, it fell short of all 14 measured coefficients, typically by a third."}, "notes": ["BoltzTraP2 interpolated the bands from 370 k-points that symmetry leaves distinct, and misses further points near the edges by about 1 meV.", "Each mass is that of one parabolic band with as many electrons and the same conductivity or Seebeck coefficient.", "The values without an axis are for grains of all orientations side by side. In so low a symmetry the axes are the conductivity's principal ones, which are found anew at each doping and temperature.", "While one sign of carrier conducts, the coefficient depends on how the relaxation time changes with energy, and not on its length. The second set of values has scattering in proportion to the density of states, which in doped crystals missed measurements by more, nearly always falling short, and sometimes had the wrong sign.", "Doping only moves the Fermi level in the static crystal's bands, which is crude at 10²¹ per cm³. Phonon drag and polarons are left out, and whether the crystal can be so doped or so heated isn't calculated.", "The remaining notes are on the crystal's structure and ground state.", "In our tests on thirteen oxides of pentavalent V, the gap in r²SCAN was from 13% narrower than the measured one to 30% wider, and more often wider."], "caution": "Some of these results are doubtful; see the notes after them.", "structure": {"cell": {"a": 11.46, "b": 3.545, "c": 4.395, "beta": 90.1}, "sites": [["V", "4i", 0.1483, 0, 0.1108], ["O", "2a", 0, 0, 0], ["O", "4i", 0.1456, 0, 0.4688], ["O", "4i", 0.3186, 0, -0.0035]], "relaxed_in": "r²SCAN", "starting_structure": "a calculated one from the Open Quantum Materials Database"}, "values": {"net_doping_per_cm3": [1e+18, 1e+19, 1e+20, 1e+21], "seebeck_coefficient_microvolt_per_K": {"300 K": [-648, -451, -258, -99], "600 K": [-738, -540, -343, -156], "900 K": [-779, -581, -383, -188]}, "seebeck_coefficient_with_scattering_by_density_of_states_microvolt_per_K": {"300 K": [-580, -383, -193, -47], "600 K": [-676, -478, -282, -103], "900 K": [-728, -530, -332, -142]}, "seebeck_coefficient_by_axis_microvolt_per_K": {"best conducting": {"300 K": [-651, -454, -261, -105], "600 K": [-746, -548, -351, -165], "900 K": [-787, -588, -390, -195]}, "second": {"300 K": [-648, -450, -257, -95], "600 K": [-728, -530, -332, -141], "900 K": [-768, -570, -372, -176]}, "third": {"300 K": [-626, -428, -234, -59], "600 K": [-696, -497, -300, -105], "900 K": [-731, -533, -334, -135]}}, "conductivity_over_relaxation_time_1e18_per_ohm_m_s": {"300 K": [0.01, 0.1, 0.99, 8.2], "600 K": [0.0077, 0.077, 0.76, 6.6], "900 K": [0.0059, 0.059, 0.59, 5.3]}, "conductivity_over_relaxation_time_by_axis_1e18_per_ohm_m_s": {"best conducting": {"300 K": [0.02, 0.2, 1.9, 17], "600 K": [0.016, 0.16, 1.6, 14], "900 K": [0.013, 0.13, 1.2, 11]}, "second": {"300 K": [0.0081, 0.081, 0.79, 6.6], "600 K": [0.0059, 0.059, 0.58, 4.9], "900 K": [0.0043, 0.043, 0.42, 3.7]}, "third": {"300 K": [0.0024, 0.024, 0.23, 1.4], "600 K": [0.0014, 0.014, 0.14, 0.98], "900 K": [0.00087, 0.0087, 0.085, 0.66]}}, "fermi_level_above_the_conduction_band_bottom_eV": {"300 K": [-0.13, -0.07, -0.01, 0.09], "600 K": [-0.32, -0.21, -0.08, 0.06], "900 K": [-0.54, -0.37, -0.19, 0.01]}, "conductivity_mass_in_electron_masses": {"300 K": [2.8, 2.8, 2.8, 3.4], "600 K": [3.6, 3.7, 3.7, 4.2], "900 K": [4.8, 4.8, 4.8, 5.4]}, "seebeck_mass_in_electron_masses": {"300 K": [3.3, 3.3, 3.4, 3.6], "600 K": [3.3, 3.3, 3.3, 3.2], "900 K": [3.1, 3.1, 3.0, 2.9]}, "highest_power_factor_over_relaxation_time_1e10_W_per_m_K2_s": {"300 K": 8.9, "600 K": 16, "900 K": 19}, "doping_at_that_power_factor_per_cm3": {"300 K": 5e+20, "600 K": 8e+20, "900 K": 1e+21}, "seebeck_coefficient_at_that_power_factor_microvolt_per_K": {"300 K": -143, "600 K": -174, "900 K": -188}, "gap_of_these_bands_eV": 2.04}, "ground_state": {"method": "r²SCAN", "program": "dft", "energy_above_hull_meV_per_atom": 13, "magnetic_order": "none"}, "notes_on_the_results": {"notes": ["The bands have a gap of 2.04 eV, against a gap of 2.04 eV without spin–orbit coupling.", "Within 0.3 eV of their bottom, the conduction bands have minima at the zone-boundary point k = (1, 0, 0) (one valley). Here k is in the reciprocal axes of the conventional cell. Valleys with a barrier of under 15 meV between them count as one.", "The highest power factor is sought among the dopings of 10¹⁷ to 10²¹ per cm³ that give the coefficient the carriers' own sign, and leave the Fermi level within 0.5 eV of the gap. At 900 K it is still rising at one of those limits.", "The remaining notes are on the crystal's structure and ground state.", "The crystal lies 13 meV per atom above another structure of this formula, one from our own calculations in space group P4/n."]}, "run_times": {"this_property": ["r²SCAN+SOC single point with band energies, 2 runs (7 atoms, 120 k-points): 10 s (bands at 137 k-points) and 11 s (bands at 273 k-points) on 16 vCPUs (AMD EPYC).", "BoltzTraP2, band interpolation and Boltzmann transport (7 atoms, 5 bands, 370 irreducible k-points): 5 s on 4 vCPUs (Intel Xeon).", "BoltzTraP2, band interpolation and search for valleys (7 atoms, 5 bands, 370 irreducible k-points): 2 s on 4 vCPUs (Intel Xeon).", "Together these used 6.1 vCPU-minutes."]}}